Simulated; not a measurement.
{"formula": "CsCeBr4", "space_group": "Cmcm", "property": "refractive index and optical absorption", "method": {"name": "r²SCAN+U by independent particles, moved to HSE06's gap, without excitons, local fields, phonons or spin–orbit coupling", "program": "dft", "known_error": "We have no test on magnets, and in our tests on 54 other crystals with direct gaps over 1.2 eV, it missed the refractive index measured below the gap by 3% on average."}, "notes": ["Spin–orbit coupling, which is left out, splits a partly filled f shell, and may change the gap and this spectrum markedly.", "The onsets share the error of HSE06's gap. We have no test on such magnets, and in our tests on 44 magnetic insulators of 3d metals HSE06 missed the measured gap by 0.7 eV on average.", "The remaining notes are on the crystal's structure and ground state.", "In our tests on UO₂, CeO₂ and CeF₃, the gap in r²SCAN+U was about 1 to 3 eV too narrow (against the measured gaps in Chen and Kaltsoyannis, J. Phys. Chem. C 126, 11426, 2022; Lukens et al., Chemical Science, 2023; and Itoh et al., Journal of Luminescence, 2009).", "r²SCAN+U can choose the wrong magnetic order, or give one to a crystal that really has none."], "caution": "Some of these results are doubtful; see the notes after them.", "structure": {"cell": {"a": 5.932, "b": 21.82, "c": 8.284}, "sites": [["Cs", "4c", 0, 0.3324, 0.25], ["Ce", "4c", 0, 0.097, 0.25], ["Br", "4a", 0, 0, 0], ["Br", "4c", 0, 0.5928, 0.25], ["Br", "8f", 0, 0.1869, 0.004]], "relaxed_in": "r²SCAN+U (U = 1 eV on Ce)", "starting_structure": "a calculated one from the Alexandria database"}, "values": {"refractive_index_at_long_wavelengths": 1.62, "electronic_permittivity": 2.61, "refractive_index_at_589_nm": 1.64, "refractive_index_at_589_nm_by_polarisation": {"along a": 1.63, "along b": 1.64, "along c": 1.65}, "birefringence_at_long_wavelengths": 0.019, "birefringence_at_589_nm": 0.02, "abbe_number": 45, "onset_of_direct_absorption_at_1_per_μm_eV": 5.88, "onset_above_band_gap_eV": 1.18, "onset_of_direct_absorption_at_10_per_μm_eV": 6.78, "direct_absorption_at_589_nm_per_μm": 0, "efficiency_of_an_ideal_solar_cell_0.5_μm_thick_by_direct_absorption_percent": 0.0}, "ground_state": {"method": "r²SCAN+U", "program": "dft", "energy_above_hull_meV_per_atom": 55, "magnetic_order": "antiferromagnetic", "kind_of_order_is_decided_in_this_method": false}, "notes_on_the_results": {"notes": ["Every transition is moved up by 2.59 eV, which makes the least direct gap 4.70 eV, as in HSE06. That is also its band gap.", "The transition across r²SCAN+U's least direct gap is forbidden or nearly so: its Kane energy 2|p|²/m is under 0.01 eV. The first transition at that point whose mean Kane energy is 1 eV or more lies 2.96 eV higher.", "Direct absorption that is under 1 per μm, but can still matter in a thick piece, begins at the least direct gap of 4.70 eV.", "Some polarisation reaches 1 per μm at 5.86 eV, and at 5.94 eV all of them do, a spread of 0.08 eV. By axis, it is first reached at 5.94 eV along a, 5.88 eV along b and 5.86 eV along c.", "Up to 12 eV, the mean ε₂, smoothed by 0.1 eV, has peaks of 3.1 at 8.3 eV, 3.8 at 9.6 eV and 3.3 at 10.7 eV.", "The shift exceeds the gap that it corrects, so the strength of the absorption near the edge is uncertain. Where that absorption is strong, the index is uncertain too, even at long wavelengths. In a magnet one shift for all transitions is crude, and those within an ion's own shell, which colour many such crystals, are missing. r²SCAN+U misplaces the f levels of Ce, so the transitions from or to them are unreliable.", "The remaining notes are on the crystal's structure and ground state.", "The magnetic order is undecided, since the states that were compared may fill their orbitals differently."]}, "run_times": {"this_property": ["HSE06 single point with band energies, 2 runs (24 atoms, 9 k-points, bands at 7 k-points, spin-polarised): 14 to 15 min each on 32 vCPUs (Intel Xeon).", "PBEsol+U single point, 2 runs (24 atoms, 2 k-points, spin-polarised): 30 to 69 s each on 4 vCPUs (Intel Xeon).", "PBEsol+U search for the lowest filling of the orbitals (24 atoms, 2 k-points, spin-polarised, light settings): 4.4 min on 4 vCPUs (Intel Xeon).", "r²SCAN+U single point with independent-particle optics (24 atoms, 50 k-points, 223 empty bands, k·p interpolation between the k-points, spin-polarised): 23 min on 32 vCPUs (Intel Xeon).", "r²SCAN+U single point with independent-particle optics (24 atoms, 50 k-points, 1 k-point for the optics, 103 empty bands, spin-polarised): 2.1 min on 16 vCPUs (Intel Xeon).", "Together these used 29 vCPU-hours."]}}